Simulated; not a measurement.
{"formula": "CaTiSb(PO4)3", "space_group": "R3c", "property": "refractive index and optical absorption", "method": {"name": "r²SCAN by independent particles, moved to HSE06's gap, without excitons, local fields, phonons or spin–orbit coupling", "program": "dft", "known_error": "In our tests on 54 crystals with direct gaps over 1.2 eV, it missed the refractive index measured below the gap by 3% on average, while Abbe numbers were about a quarter too high, and absorption near the edge was often only half the measured."}, "notes": ["If p, d or f levels of Sb form a band edge, spin–orbit coupling mixes them, which can brighten a weak or forbidden transition, though not one that parity forbids, and can shrink the spread between polarisations.", "The onsets share the error of HSE06's gap. In our tests on 25 oxides of early transition metals to which it gave 2 to 4 eV, HSE06 missed the measured gap, mostly an edge of absorption, by 0.4 eV on average, and was usually too wide.", "Coordinates of k are in the reciprocal axes of the conventional cell.", "The remaining notes are on the crystal's structure and ground state.", "The gap in r²SCAN is typically 20 to 30% too narrow, by our tests."], "caution": "Some of these results are doubtful; see the notes after them.", "structure": {"cell": {"a": 8.821, "c": 21.826}, "sites": [["Ca", "6a", 0, 0, -0.0014], ["Ti", "6a", 0, 0, 0.1494], ["Sb", "6a", 0, 0, 0.3569], ["P", "18b", 0.0365, 0.2895, 0.2563], ["O", "18b", 0.031, 0.1954, 0.195], ["O", "18b", 0.0609, 0.2578, 0.9407], ["O", "18b", 0.1046, 0.2114, 0.3052], ["O", "18b", 0.1811, 0.483, 0.2503]], "relaxed_in": "r²SCAN", "starting_structure": "a calculated one from the Alexandria database"}, "values": {"refractive_index_at_long_wavelengths": 1.79, "electronic_permittivity": 3.21, "refractive_index_at_589_nm": 1.84, "refractive_index_at_589_nm_by_polarisation": {"across c": 1.83, "along c": 1.84}, "birefringence_at_long_wavelengths": 0.011, "birefringence_at_589_nm": 0.01, "abbe_number": 25, "onset_of_direct_absorption_at_1_per_μm_eV": 3.69, "onset_above_band_gap_eV": 0.04, "onset_of_direct_absorption_at_10_per_μm_eV": 4.44, "direct_absorption_at_589_nm_per_μm": 0, "efficiency_of_an_ideal_solar_cell_0.5_μm_thick_by_direct_absorption_percent": 0.5}, "ground_state": {"method": "r²SCAN", "program": "dft", "energy_above_hull_meV_per_atom": 65, "magnetic_order": "none"}, "notes_on_the_results": {"notes": ["Every transition is moved up by 1.06 eV, which makes the least direct gap 3.66 eV, as in HSE06. That is also its band gap, to within 0.02 eV.", "The transition across r²SCAN's least direct gap, at the zone-boundary point k = (0, 0.5, 1), is forbidden or nearly so: its Kane energy 2|p|²/m is under 0.01 eV. The first transition at that point whose mean Kane energy is 1 eV or more lies 2.76 eV higher.", "Some polarisation reaches 1 per μm at 3.68 eV, but from 3.99 to 4.36 eV none does, and only at 4.37 eV do they all. By axis, it is first reached at 4.37 eV across c and 3.68 eV along c. In between, the strongest absorption falls back to 0.00 per μm, at 4.26 eV.", "Up to 11 eV, the mean ε₂, smoothed by 0.1 eV, has 5 peaks, of which the lowest in energy and the most prominent are 0.29 at 3.8 eV, 2.8 at 4.8 eV, 4.3 at 6.5 eV and 3.0 at 7.6 eV.", "A weaker band lies below the main absorption, and the onset at 1 per μm may be either's."]}, "run_times": {"this_property": ["HSE06 single point with band energies (36 atoms, 3×3×3 k-mesh, bands at 4 k-points): 90 s on 16 vCPUs (AMD EPYC).", "r²SCAN single point with independent-particle optics (36 atoms, 50 k-points, 250 bands, k·p interpolation between the k-points): 2.6 min on 4 vCPUs (AMD EPYC).", "r²SCAN single point with independent-particle optics (36 atoms, 50 k-points, 1 k-point for the optics, 76 empty bands): 94 s on 4 vCPUs (AMD EPYC).", "Together these used 41 vCPU-minutes."]}}